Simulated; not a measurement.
{"formula": "MgHgSe2", "space_group": "Pmn2_1", "property": "Bader charges", "method": {"name": "r²SCAN+rVV10, with Bader's analysis of the density", "program": "our DFT code", "known_error": "In our tests on over 100 crystals, our DFT code's and VASP's mean charges of an element differed by 0.01 e in the median, and by about 0.3 e at most, in perchlorates, where our DFT code's match a calculation with all the electrons."}, "notes": ["Sites are numbered by element in the order of the structure's list, and are given only where an element's atoms differ by 0.05 e or more.", "A Bader charge is not an oxidation state: in a salt it's usually smaller, and in an alloy it also counts how the atoms share the space.", "Our own script averages the atoms' charges, and gives any maximum of the density on a bond between two like atoms of a non-metal or metalloid to those atoms.", "The values leave out spin–orbit coupling.", "The remaining notes are on the crystal's structure and ground state.", "Without spin–orbit coupling, a narrow gap in r²SCAN+rVV10 of a compound of Sb, Te, Hg or Tl can be too wide as well as too narrow."], "values": {"mean_charges_e": {"Mg": 1.65, "Hg": 0.44, "Se": -1.05}, "charges_of_unlike_sites_e": {"Se1": -1.34, "Se2": -0.75}, "mean_basin_volumes_Å3": {"Mg": 6.9, "Hg": 26.8, "Se": 38.1}}, "structure": {"cell": {"a": 4.292, "b": 7.333, "c": 6.979}, "sites": [["Mg", "2a", 0, 0.0803, 0], ["Hg", "2a", 0, 0.4085, 0.4966], ["Se", "2a", 0, 0.0663, 0.3677], ["Se", "2a", 0, 0.4105, 0.8789]], "relaxed_in": "r²SCAN+rVV10", "starting_structure": "a calculated one from the Alexandria database"}, "ground_state": {"method": "r²SCAN+rVV10", "program": "our DFT code", "energy_above_hull_meV_per_atom": 35, "magnetic_order": "none"}, "run_times": {"this_property": ["Our DFT code, r²SCAN+rVV10 single point with Bader charges (8 atoms, 168 k-points): 29 s on 4 vCPUs (AMD EPYC)."]}}